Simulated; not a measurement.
{"formula": "Y3Pt3Si2", "space_group": "Pnma", "property": "orbital make-up of the electronic states", "method": {"name": "r²SCAN, with Löwdin's projections of the states", "program": "our DFT code", "known_error": "In our tests on 61 crystals, our DFT code and VASP agreed within 0.05 eV on a centre and 1 point on a share nine times in ten, but another choice of orbitals often changes a share by 10 to 60% of itself, and typically moves a centre by 0.1 eV, or by 0.3 for an early metal's d and 0.7 for a metal's p."}, "notes": ["Our DFT code projects the states on free atoms' orbitals, made orthogonal by Löwdin's method, and our own script averages over energy, so counts and shares are approximate.", "A shell's centre is the mean energy of the middle 80% of its filled states, over all its element's atoms, and its marks are the means around their 10% and 90% points. Its count includes its share of the bonds, so a formally empty shell has one too.", "Energies are from the Fermi level, and states are counted down to −12 eV, or −17 for Y 4d and Si 3p. A shell may have gaps between its marks, so its centre is a mean and needn't be a level. Weight in a distant band can pull a mark far out, and the centre too.", "Densities of states are of both spins, and are converged to about 5%, except beside narrow peaks and in dips. Those at the Fermi level are averaged over about 0.1 eV, so beside a steep edge they take in its tail.", "The rest of the states lies in shells that aren't named, such as most elements' outer s, or in no orbital, as between the atoms. Most metals' empty p shells aren't projected on, so their neighbours' counts and shares take in part of that weight.", "The d shell of Y is wide enough to take in part of the neighbours' states, so its weight in the filled states and at the Fermi level can be too high.", "These states are calculated without spin–orbit coupling, which would split Pt 5d."], "structure": {"cell": {"a": 7.624, "b": 14.852, "c": 5.59}, "sites": [["Y", "4c", 0.1719, 0.25, 0.1008], ["Y", "8d", 0.0323, 0.109, 0.6347], ["Pt", "4c", 0.3169, 0.25, 0.5849], ["Pt", "8d", 0.169, 0.0388, 0.0988], ["Si", "8d", 0.1243, 0.6036, 0.8663]], "relaxed_in": "r²SCAN", "starting_structure": "a calculated one from the Alexandria database"}, "values": {"filled_shells": {"Y 4d": {"electrons_per_atom": 2.0, "centre_eV": -2.75, "lower_mark_eV": -6.7, "upper_mark_eV": -0.4}, "Pt 5d": {"electrons_per_atom": 8.9, "centre_eV": -4.12, "lower_mark_eV": -5.7, "upper_mark_eV": -2.6}, "Si 3p": {"electrons_per_atom": 3.0, "centre_eV": -3.92, "lower_mark_eV": -6.4, "upper_mark_eV": -0.8}}, "states_at_the_fermi_level_per_eV_per_atom": 0.43, "mean_states_per_eV_per_atom_in_ranges_from_the_fermi_level": {"−1.5 to 0 eV": 0.44, "−0.3 to 0 eV": 0.43, "0 to 0.3 eV": 0.46, "0 to 1.5 eV": 0.62}, "shares_at_the_fermi_level_percent": {"Y 4d": 46, "Si 3p": 19, "Pt 5d": 16, "the rest": 19}, "states_at_the_fermi_level_per_eV_per_atom_of_its_element": {"Y 4d": 0.53, "Pt 5d": 0.19, "Si 3p": 0.33}}, "ground_state": {"method": "r²SCAN", "program": "our DFT code", "energy_above_hull_meV_per_atom": 29, "magnetic_order": "none"}, "notes_on_the_results": {"notes": ["Within 1.5 eV of the Fermi level the density of states, per eV and atom and averaged over about 0.1 eV, is highest (0.81) at +0.40 eV. It stays above half of that from −0.23 to +0.88 eV. Within 1.5 eV of the Fermi level it is lowest (0.32) at −1.40 eV."]}, "run_times": {"this_property": ["Our DFT code, r²SCAN single point with density of states (32 atoms, 105 k-points, 540-point k-mesh for the density of states): 3.5 min on 16 vCPUs (Intel Xeon)."]}}